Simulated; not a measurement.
{"property": "migration barrier of a dopant or an impurity", "host": "SnO2", "host_structure": "rutile", "guest": "La", "defect": "interstitial La", "charge": 3, "unpaired_electrons": 0, "choice_of_charge": "Only this charge was tried. It needn't be the stable one at a given Fermi level.", "definition": "The highest point of the lowest path that was found on which the guest can travel without end in at least one direction, counted from the defect's lowest form (a form is a relaxed local minimum), at a fixed charge and spin. As for diffusion in equilibrium, the path needn't pass through that form, though a guest that starts there has to get out of it first. The guest may take a host atom's site while that atom stays beside it (within 3.3 Å for the lowest form, unless the path has a lower one, and about 4.7 Å on the way, or 0.3 Å more in the larger cell). It leaves out the energy to form the defect, and any trapping at others.", "method": "Plane-wave PAW DFT in our DFT code, on the host's r²SCAN lattice, with the supercell fixed and all atoms free. Forms were relaxed from many starts and joined by climbing-image elastic bands, in r²SCAN at 420 eV, in 72 sites with one mean-value k-point. The search then went on from its low forms and hops in 270 sites with one mean-value k-point. In all it took 78 relaxations and 48 bands in r²SCAN. r²SCAN's barrier is from single points on the deciding structures, at 520 eV with 2×2×2 k-points. HSE06's adds to each of those the change from r²SCAN to HSE06 in the 72-site cell, where both relaxed the forms and the bands. HSE06 had no search of its own. The barrier has no spin polarisation. Single points at 420 eV, with the searches' k-points, then tested the lowest form and the highest saddle against r²SCAN's triplet and, if that lay under 2.5 eV above, against a start with opposite spins. Warnings about magnetism can come from those. A charged cell has a uniform background, and no correction, which would nearly cancel in a barrier. There is no zero-point, thermal, spin–orbit or added dispersion term.", "known_errors": "Against measured barriers of interstitials, r²SCAN missed 13 in covalent semiconductors, mostly silicon, by 0.11 eV on average (at worst 0.75 too low); 5 of H, Li and He in TiO₂, SnO₂ and In₂O₃ by 0.42 eV on average (at worst 1.15 too low); and 10 loosely measured ones, most in nitrides, by 0.43 eV on average (at worst 1.15 too low). HSE06 did about as well. None was of a halogen or in HfO₂, ZrO₂ or Al₂O₃, and a measured barrier can include trapping or be along a harder direction. The search can miss a lower form or path. A second one, with other random starts and twice the effort, moved 3 of 97 barriers by over 0.1 eV. VASP, on the same structures, came within 0.02 eV of 18 r²SCAN barriers of closed-shell defects in hosts with a gap, on average, and 0.11 at worst.", "doubts": ["Some of these results are doubtful; see the notes after them."], "migration_barrier_eV": {"r2SCAN": 2.13, "HSE06": 2.23}, "r2SCAN_barrier_is_for_travel": "in all three dimensions", "directions": {"about": "These are r²SCAN's as relaxed, and those by extent count from form A. Directions and planes are in the conventional cell, and stand for their equivalents, which together may span more dimensions than one path does. All but the lowest had a lighter search, and so are upper bounds.", "r2SCAN_barriers_by_extent_of_travel_eV": {"in all three dimensions": 2.12}}, "path": {"about": "Structures and energies here are r²SCAN's as relaxed, before the final single points, and energies count from form A. A letter stands for all of a form's copies by symmetry, and a hop may be taken either way. Up to five of the lowest forms are listed, with those on the path. Other atoms than those named may lie well off their sites.", "forms": {"A": {"r2SCAN_energy_eV": 0.0, "is": "La 1.0 Å from a site of Sn, with a displaced Sn atom 3.1 Å from it. Nearest to the guest are 3 O at 2.16 to 2.20 Å and 1 O at 2.56 Å."}, "B": {"r2SCAN_energy_eV": 2.07, "is": "La between the sites. Nearest to the guest are 4 O at 2.23 Å and 4 O at 2.74 Å."}}, "hops": [{"hop": 1, "between": ["A", "A"], "largest_moves": "La by 2.6 Å, Sn by 2.0 Å and Sn by 2.0 Å", "r2SCAN_energies_along_it_eV": [0.0, 0.76, 1.69, 2.12, 2.11, 1.79, 0.73, 0.0], "is_the_highest": true}], "a_sequence_of_hops_that_repeats": [1], "at_the_highest_saddle": "Nearest to the guest are 4 O at 2.20 to 2.27 Å and 2 O at 2.61 to 2.73 Å."}, "r2SCAN_as_relaxed_by_sites_in_the_supercell_eV": {"72": 1.92, "270": 2.12, "72, for the larger cell's form and saddle": 1.92}, "structures": {"about": "The cells are the host's r²SCAN ones. The atoms are those within 4.5 Å of the guest, in Å from it, as r²SCAN relaxed them. The saddle needn't lie beside the lowest form.", "space_group": "P4_2/mnm (136)", "conventional_cell_ang": [[4.76, 0.0, 0.0], [0.0, 4.76, 0.0], [0.0, 0.0, 3.2]], "supercell_ang": [[14.28, 0.0, 0.0], [0.0, 14.28, 0.0], [0.0, 0.0, 16.002]], "lowest_form": ["La 0.00 0.00 0.00", "O -0.47 -2.11 0.00", "O 0.01 1.02 -1.95", "O 0.01 1.02 1.95", "O -2.23 1.26 0.00", "O 2.02 -1.03 1.50", "O 2.02 -1.04 -1.50", "O 2.27 1.54 0.00", "Sn 3.14 -0.20 0.00", "O -0.50 3.13 0.00", "Sn -1.49 2.38 -1.68", "Sn -1.49 2.38 1.69", "O -2.79 -1.06 -1.56", "O -2.79 -1.06 1.57", "Sn 0.98 -0.14 -3.24", "Sn 0.98 -0.14 3.25", "Sn -1.50 -2.72 -1.62", "Sn -1.50 -2.72 1.63", "O -0.45 -1.66 -3.12", "O -0.45 -1.66 3.13", "Sn -3.81 -0.17 0.00", "O 2.49 1.29 -3.16", "O 2.48 1.29 3.17", "O 2.38 -3.51 0.00", "O -2.42 1.37 -3.22", "O -2.42 1.37 3.22", "O -2.49 -3.54 0.00", "Sn 3.33 2.43 -1.65", "Sn 3.33 2.43 1.65", "O -0.02 -4.14 -1.63", "O -0.02 -4.14 1.64", "O 1.84 3.76 -1.62", "O 1.84 3.76 1.62"], "highest_saddle": ["La 0.00 0.00 0.00", "O 1.86 0.91 0.76", "O -1.28 1.49 -0.99", "O -1.67 -1.30 0.75", "O 1.05 -1.85 -0.80", "O -0.76 1.31 2.12", "O 1.41 0.63 -2.25", "O 0.85 -1.59 2.19", "O -1.44 -1.03 -2.30", "Sn -2.80 -0.12 -0.95", "Sn 2.82 -0.24 -0.88", "Sn 0.12 2.85 0.90", "Sn -0.03 -2.92 0.79", "O 0.94 3.09 -0.87", "Sn -0.07 2.24 -2.49", "Sn -2.46 -0.22 2.36", "Sn 2.50 -0.19 2.39", "O -3.35 0.75 0.78", "Sn 0.00 -2.62 -2.45", "O 3.39 -1.17 0.80", "O -0.94 -3.56 -0.88", "O -1.56 3.79 0.76", "O 1.06 3.19 2.55", "O 1.46 0.70 3.93", "O -1.42 -1.06 3.91", "O 4.02 1.31 -0.86", "O -0.92 1.24 -4.05", "O 3.37 -1.16 -2.53", "O -3.46 0.72 -2.60", "O -3.96 -1.70 -0.87", "O -0.93 -3.56 2.43", "O 0.90 -1.63 -4.01", "O 1.50 -4.16 0.77"]}, "notes_on_the_results": {"doubts": ["The lowest form's or the saddle's largest moves, in the smaller cell and then in HSE06, add up to over 0.8 Å, so HSE06's value is less sure."]}, "warnings_in_any_run_including_those_set_aside": {"cutoff_below_recommended": "The cutoff of 420 eV is below the recommended 500 eV.", "neb_end_point": "The last end point is at least 0.382 eV higher than another geometry on the same side of the energy maximum, so the barrier from this end point is underestimated.", "lost_moment": "An atom or the cell lost its initial magnetic moment."}, "run_times": ["a first look at one charge, with several r²SCAN relaxations side by side, in our DFT code (73 atoms): 153 s on 16 vCPUs (AMD EPYC).", "a stretch of the search, which is many r²SCAN relaxations and elastic bands, in our DFT code, 2 runs (73 to 271 atoms): 3,476 to 6,682 s each on 16 vCPUs (AMD EPYC).", "r²SCAN single point, in our DFT code, 2 runs (73 atoms): 15 to 16 s each on 16 vCPUs (AMD EPYC).", "r²SCAN single point, at the higher cutoff and on the finer mesh, in our DFT code, 2 runs (271 atoms): 223 to 395 s each on 16 vCPUs (AMD EPYC).", "relaxations in r²SCAN and then in HSE06, in our DFT code (73 atoms): 58 s on 16 vCPUs (AMD EPYC).", "elastic bands in r²SCAN and then in HSE06, with their ends' relaxations, in our DFT code (73 atoms): 450 s on 16 vCPUs (AMD EPYC).", "HSE06 single point, in our DFT code (73 atoms): 44 s on 16 vCPUs (AMD EPYC).", "r²SCAN single points that test a closed shell against spin-polarised states, in our DFT code, 3 runs (73 to 271 atoms): 37 to 673 s each on 16 vCPUs (AMD EPYC)."]}